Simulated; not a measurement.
{"formula": "WN", "space_group": "P-6m2", "property": "dilute substitutional solute", "of": {"solute": "Ru"}, "method": {"name": "r²SCAN supercell, relaxed in a fixed cell and corrected for its strain", "program": "dft", "known_error": "In pure non-magnetic metals, plain r²SCAN missed 22 measured heats of solution by 0.13 eV on average and up to 0.5, 32 changes of volume by 0.6 Å³ and up to 3.8, with transition metals' the worst, and 18 bindings with a vacancy by 0.07 eV and up to 0.2, and all three heats at saturation were 0.3 to 0.7 eV too high; no compound was checked."}, "notes": ["One atom of Ru took the place of one of W or N in a supercell of 64 atoms that repeats every 9.5 Å, and the atoms were relaxed in the fixed cell. Each of two unlike sites was calculated.", "No site between the atoms was calculated. Each relaxation kept its starting symmetry, so a lower form with less would have been missed. Zero-point motion and the entropy of vibrations are left out.", "The values leave out spin–orbit coupling.", "The remaining notes are on the crystal's structure and ground state.", "A real form can lie above another if it is made at high pressure or temperature. DFT can also misrank two forms, as r²SCAN puts rutile above anatase, and hcp Co above bcc."], "values": {"replaces": "W", "heat_of_solution_from_its_element_eV": 0.23, "chemical_potential_of_the_replaced_atom_for_that_heat_from_its_element_eV": 0.0, "heat_of_solution_at_saturation_eV": 0.3, "change_of_volume_Å3_per_solute_atom": 1.0}, "structure": {"cell": {"a": 2.852, "c": 2.891}, "sites": [["W", "1a", 0, 0, 0], ["N", "1d", "1/3", "2/3", 0.5]], "relaxed_in": "r²SCAN", "starting_structure": "a calculated one from the Materials Project"}, "ground_state": {"method": "r²SCAN", "program": "dft", "energy_above_hull_meV_per_atom": 326, "magnetic_order": "none"}, "notes_on_the_results": {"notes": ["Its heat of solution on W is 0.23 eV, counted from hcp Ru (space group P6_3/mmc). By these energies the host can't form from its gas at 1000 K and 1 bar, so that is in the growth that needs the least of it, with a chemical potential, counted from the element at 0 K, of 0.00 eV for W, in equilibrium with elemental W. It would be 3.24 eV on N. At saturation the heat on W is 0.30 eV, with chemical potentials, counted from the elements at 0 K, of −0.07 eV for Ru and 0.00 eV for W, in equilibrium with elemental W and solid WRu₃ from the Materials Project. The higher that is, the less dissolves. The host lies 313 meV per atom above its competing phases, which set the chemical potentials. Its own atoms' are on average that much higher, and one element's may be several times that, which would shift the heats.", "Relaxing moves the nearest atoms: 6 N by 0.12 Å outwards on average. By the cell's stress and the host's bulk modulus, each atom of Ru would swell the crystal by 1.0 Å³, or 10% of a mean atom's volume. The Ru has next to no moment.", "The remaining notes are on the crystal's structure and ground state.", "The crystal lies 326 meV per atom above another structure of this formula, one from OQMD in space group Pm-3m."]}, "run_times": {"this_property": ["Choice of a supercell: 3 s on 16 vCPUs (AMD EPYC).", "r²SCAN single point, 3 runs (2 atoms, 6,912 k-points): 20 to 26 s each on 4 vCPUs (AMD EPYC), summing to 67 s.", "r²SCAN single point, 4 runs (64 atoms): from 53 s (3×3×3 k-mesh, spin-polarised) to 2.1 min (6×6×6 k-mesh) on 16 vCPUs (AMD EPYC), summing to 5.4 min.", "r²SCAN relaxation in a fixed cell, 4 runs (64 atoms, 3×3×3 k-mesh): from 41 s (5 steps) to 58 s (8 steps) on 16 vCPUs (AMD EPYC), summing to 3.3 min.", "Together these used 2.4 vCPU-hours.", "Its runs, timed or not, include those on the perfect crystal, but not any shared ones behind its elements' energies and its competing phases."]}}